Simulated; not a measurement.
{"formula": "Sr2Y4Cu2Fe2O13", "space_group": "C2/c", "property": "magnetic ground state among collinear orders", "method": {"name": "r²SCAN+U (U = 2.5 eV on Fe)", "program": "dft", "known_error": "On oxides and halides with a U in our tests, it told rightly whether a magnet has a net moment or is an antiferromagnet in 158 of 184, missed measured ordered moments by 0.3 μB on average, and gave an order to 10 of 11 that really have none. Its competing phases and elements may have used any of our builds. Put on one zero, their energies agreed within 0.13 meV per atom in nine of ten, but about one magnetic run in fifty ended in another state."}, "notes": ["The moments are spins alone, and a site's is that within a sphere whose radius is about 0.4 of its atom's shortest bond.", "A label such as O3 counts that element's sites, in the structure's order.", "r²SCAN binds monovalent Cu in oxides too weakly against divalent Cu and the metal, by about 0.1 eV for each Cu atom in our test against measurement. So it makes Cu₂O unstable against CuO and Cu, though the real one is stable."], "caution": "Some of these results are doubtful; see the notes after them.", "structure": {"cell": {"a": 22.835, "b": 5.41, "c": 10.708, "beta": 117.42}, "sites": [["Sr", "8f", 0.2497, 0.0427, 0.3659], ["Y", "8f", 0.0658, 0.0388, 0.1765], ["Y", "8f", 0.066, 0.455, 0.4538], ["Cu", "8f", 0.1462, 0.0337, 0.0129], ["Fe", "8f", 0.1558, 0.4675, 0.7891], ["O", "4e", 0, 0.2479, 0.25], ["O", "8f", 0.0002, 0.2506, 0.5278], ["O", "8f", 0.1049, 0.2587, 0.8512], ["O", "8f", 0.1406, 0.2953, 0.1382], ["O", "8f", 0.1435, 0.2087, 0.6464], ["O", "8f", 0.1443, 0.2468, 0.393], ["O", "8f", 0.2466, 0.4456, 0.8877]], "relaxed_in": "r²SCAN+U (U = 2.5 eV on Fe)", "starting_structure": "a calculated one from the Materials Project"}, "values": {"magnetic_order": "antiferromagnetic", "kind_of_order_is_decided_in_this_method": true, "net_moment_μB_per_formula_unit": 0.0, "site_moments_μB": {"Cu": [0.58, -0.58], "Fe": [3.67, -3.67], "O3": [0.04, -0.04], "O4": [0.03, -0.03], "O7": [0.2, -0.2]}, "list_of_orders": [{"order": "the ground state's order (spins opposed in all of the Fe–Fe pairs at 5.15 Å, none at 5.37 Å and all at 6.77 Å)", "energy_meV_per_magnetic_atom": -9.0}, {"order": "spins opposed in all of the Fe–Fe pairs at 5.15 Å, none at 5.37 Å and none at 6.77 Å", "energy_meV_per_magnetic_atom": -9.0}, {"order": "spins opposed in none of the Fe–Fe pairs at 5.15 Å, none at 5.37 Å and all at 6.77 Å", "energy_meV_per_magnetic_atom": 0.0}, {"order": "parallel spins on Fe with Cu opposed", "energy_meV_per_magnetic_atom": 0}]}, "ground_state": {"method": "r²SCAN+U", "program": "dft", "energy_above_hull_meV_per_atom": 6}, "notes_on_the_results": {"notes": ["By their coarse meshes of k-points, the list's energies can be several meV off.", "Spins are opposed in all of the Cu–Fe pairs at 3.43 Å and in all at 3.95 Å. The spins form alternating (1 0 −1) layers, 2.5 to 2.9 Å apart. The pairs that O bridges at over 140° are Cu–O–Fe at 3.95 Å (167 to 172°), all opposed; and Cu–O–Fe at 4.01 Å (172°), all parallel.", "This is the lowest state found from 29 collinear starts. The list's distances and energies, per Cu or Fe atom, are from rougher runs with fewer k-points, on the structure relaxed from parallel spins. With the full k-points, and relaxed only where that promised a gain, this state lies 9.0 meV per Cu or Fe atom below the state whose large Fe spins are parallel. Relaxing this order promised next to no gain, so its structure is the one to which the parallel start relaxed. The list leaves out further states, from +27 up.", "The crystal has moments on Cu, which has no U, and in our tests on such compounds the gap in r²SCAN+U was typically a third of HSE06's."]}}